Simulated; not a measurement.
{"formula": "CuZn3W4O16", "space_group": "P2", "property": "band gap and magnetic moments under pressure", "method": {"name": "r²SCAN, from cells of slightly less and more volume with the shape and atoms relaxed, at 0 K", "program": "dft", "known_error": "In our tests of r²SCAN on nine mostly stiff crystals without moments, the gap's dE/d ln V was on average 1.0 eV from the measured one and its dE/dP 7 meV per GPa, though a soft crystal's error per GPa can be many times that, and those tests say nothing of a magnet's slopes."}, "notes": ["The slopes leave out spin–orbit coupling, which can change them.", "The remaining notes are on the crystal's structure and ground state.", "r²SCAN can choose the wrong magnetic order, or give one to a crystal that really has none."], "caution": "Some of these results are doubtful; see the notes after them.", "values": {"gap_slope_with_pressure_meV_per_GPa": -21.3, "gap_slope_with_log_volume_eV": 3.12, "least_direct_gap_slope_with_log_volume_eV": null, "log_moment_slope_with_log_volume": null, "hydrostatic_bulk_modulus_GPa": 146}, "structure": {"cell": {"a": 6.669, "b": 5.762, "c": 6.846, "beta": 92.61}, "sites": [["Cu", "1a", 0, 0.0085, 0], ["Zn", "1d", 0.5, 0.0178, 0.5], ["Zn", "2e", 0.2509, 0.6549, 0.7489], ["W", "1b", 0, 0.1535, 0.5], ["W", "1c", 0.5, 0.1592, 0], ["W", "2e", 0.2494, 0.519, 0.251], ["O", "2e", 0.0422, 0.7095, 0.2008], ["O", "2e", 0.0495, 0.2314, 0.2374], ["O", "2e", 0.2038, 0.4424, 0.5152], ["O", "2e", 0.2068, 0.9609, 0.5514], ["O", "2e", 0.2859, 0.9719, 0.9547], ["O", "2e", 0.2991, 0.445, 0.9861], ["O", "2e", 0.4552, 0.2333, 0.2645], ["O", "2e", 0.4558, 0.7142, 0.2988]], "relaxed_in": "r²SCAN", "starting_structure": "a calculated one from the Materials Project"}, "ground_state": {"method": "r²SCAN", "program": "dft", "energy_above_hull_meV_per_atom": 7, "band_gap_eV": 0.69, "band_gap_with_spin_orbit_eV": 0.68, "magnetic_order": "ferromagnetic", "kind_of_order_is_decided_in_this_method": false}, "notes_on_the_results": {"notes": ["With 2% less and more volume (steps of 0.02 in ln V), and the shape and atoms relaxed, in the same magnetic order, the pressure changes by +3.18 and −2.67 GPa, which is a bulk modulus of 146 GPa. Each 1% of volume changes a by 0.12%, b by 0.49% and c by 0.38%, and the angles too.", "The r²SCAN gap changes by −64 meV when squeezed and by +61 meV when stretched, so dE/d ln V is 3.12 eV and dE/dP is −21.3 meV per GPa.", "The least direct gap is given no slope, since the cell folds the bands of a smaller one.", "The moments are too weak for a slope, at 0.045 μB per atom. From the squeezed cell to the stretched one, the integral of the spin density's size is 0.045, 0.045 and 0.045 μB per atom.", "In this method a strain lowers the structure's energy, so it is mechanically unstable, and these results are for it with its symmetry kept.", "The remaining notes are on the crystal's structure and ground state.", "The magnetic order is undecided, since the lowest states are too close to rank with confidence.", "The gap depends on the order: in r²SCAN and on the same k-points, another state, with opposed spins and no net moment, has a gap that is 0.14 eV wider.", "Without a U, the gap in r²SCAN of a compound with moments on an open d shell can be several times too narrow."]}, "run_times": {"this_property": ["r²SCAN relaxation in a fixed cell, 9 runs (24 atoms, 144 k-points, spin-polarised): from 51 s (2 steps) to 2.5 min (6 steps) on 16 vCPUs, summing to 15 min.", "r²SCAN single point with band energies, 3 runs (24 atoms, 144 k-points, spin-polarised): from 44 s (bands at 45 k-points) to 55 s (bands at 59 k-points) on 16 vCPUs (AMD EPYC), summing to 2.4 min.", "Together these used 4.7 vCPU-hours."]}}